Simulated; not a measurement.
{"material": "amorphous SiO₂/largely crystalline HfO₂ with an oxide layer of 75% Ba and 25% Cs", "family": "dipole layers between amorphous silica and largely crystalline hafnia", "design": {"dopant": "Ba", "codopant": "Cs", "share": 25}, "added_cations_1e14_per_cm2": {"Ba": 5.44, "Cs": 1.81}, "method": "Learned potentials made this structure. NEP89 quenched the two films, and PET-MAD relaxed them, and then, with every mass set to 25 u, melted the middle of the stack at 5000 K, held it at 3200 K for 4.5 ps, cooled it to 1400 K in 9 ps and then to 100 K, and relaxed it. r²SCAN at 500 eV (PAW, Γ point, dipole correction) then relaxed it for up to 12 steps, towards 0.12 eV/Å. Atoms tagged 0 stayed where the potentials put them, and those tagged 2 moved as one body. The undoped stacks' and crystalline oxides' values were calculated beforehand in the DFT code, with the same PAW files. A threshold shift is the vacuum step of a blank, which is the same stack with a layer of HfO₂, less this stack's.", "check_against_measurements": "This method missed its check: for six elements, differences between mean shifts were 0.32 V off, where 0.25 was allowed and predicting no change gives 0.44. That supports a large change's direction, and not its size. The other quantities are unchecked. No measured shift was compared for Ba. No measured shift was compared for Cs.", "limits": "There is no silicon channel, gate metal or fixed charge, and the layer was put at the interface by hand. The potentials have no explicit long-range electrostatics. PET-MAD's energies favour large dipoles more than r²SCAN's do, so it probably exaggerates differences between layers. The slab's free faces can set its gap. The melt's height is fixed by an assumed volume for each oxide, which the added thickness mostly repeats.", "note": "This is one small glass. Its step scatters from glass to glass by 0.6 to 1.2 V, depending on the layer, so only the mean of many is a prediction. A state's shares are as the DFT code divides it among the atoms, and another division would give other shares.", "zero_of_the_shifts": "The blank only adds HfO₂ to HfO₂, which should shift nothing, yet its vacuum step lies 0.26 ± 0.05 V from that of the stack with no layer, for an unknown cause. So the zero of these shifts is unsure by about that much, and those from the blank were mostly more negative than the measured ones.", "threshold_shift_of_all_cells_V": {"mean": -1.542, "standard_error": 0.089, "cells": 127, "mean_from_the_stack_with_no_layer": -1.273}, "r2SCAN": {"vacuum_step_hafnia_less_silica_eV": -0.444, "slab_gap_eV": 3.627, "highest_filled_state_shares": {"O": 0.89, "Si": 0.0, "Hf": 0.01, "Ba": 0.1, "Cs": 0.0}, "lowest_empty_state_shares": {"O": 0.63, "Si": 0.21, "Hf": 0.09, "Ba": 0.06, "Cs": 0.02}, "threshold_shift_V": -1.183, "largest_force_left_eV_per_angstrom": 0.089, "dopants": {"Ba": {"effective_coordination_number": 4.76, "oxygen_bond_angstrom": 2.618, "share_of_its_oxygens_on_Si": 0.41, "share_of_its_oxygens_on_Hf": 0.53}, "Cs": {"effective_coordination_number": 5.93, "oxygen_bond_angstrom": 3.189, "share_of_its_oxygens_on_Si": 0.57, "share_of_its_oxygens_on_Hf": 0.43}}, "Si_O_Si_bridges": 45, "oxygens_on_one_Si": 6, "O_O_bonds": 0}, "structure_from_the_learned_potentials": {"cell_angstrom": [10.5, 10.5, 30.0], "elements": "O O O Si O Si Si Si O O O O O O Si O Si Si O O O O O O Si O Si O O Si Si Si O Si O O O Si Si O O O O O O O O Si O O O Si O Si O O O O O O Si O Si O Si O Si O Si O Si O O O O O O O Hf O O O O O O Hf Hf Hf O Hf O Hf O O Hf O O O O O O O O O O Hf O O Hf O O O O Hf O Hf Hf O O O O Hf O Hf O O Hf O O O Hf Hf O O Hf Hf Hf Hf O Hf Hf O O Hf O Ba O Ba O O O Ba O Cs O Ba Ba Ba Cs", "tags": "101000111111111001111000110001010101111100111011101011100000001001110000112112112122122211111222121211211222112211112222212112211111212222212221111111111111111", "positions_angstrom": [[6.557, 7.547, 11.293], [4.009, 0.845, 5.809], [1.768, 3.478, 12.1], [4.506, 9.771, 5.924], [3.148, 3.468, 6.276], [2.521, 4.906, 6.873], [3.199, 5.188, 9.812], [9.294, 2.931, 9.318], [3.846, 5.152, 12.85], [9.368, 5.546, 11.142], [1.87, 4.694, 14.545], [9.243, 0.877, 13.675], [1.584, 5.399, 10.029], [7.846, 9.562, 12.238], [5.346, 1.504, 12.28], [4.399, 2.02, 8.169], [7.486, 9.611, 6.115], [4.035, 2.247, 9.776], [4.429, 0.293, 12.748], [2.62, 1.596, 10.302], [6.901, 1.377, 12.734], [7.993, 0.663, 5.974], [10.472, 0.589, 6.358], [8.596, 8.468, 5.701], [7.336, 8.946, 10.86], [6.864, 5.416, 9.876], [9.773, 7.464, 6.257], [3.448, 8.718, 5.212], [9.188, 4.302, 8.386], [1.357, 2.187, 11.178], [3.411, 1.947, 6.871], [7.837, 4.742, 10.997], [0.634, 7.739, 5.367], [2.22, 4.773, 13.006], [2.069, 1.305, 7.53], [0.903, 0.989, 12.164], [0.5, 9.357, 13.701], [7.791, 0.206, 13.419], [0.433, 6.144, 10.951], [8.227, 3.247, 10.503], [2.666, 6.396, 6.164], [0.243, 10.16, 8.754], [8.658, 8.781, 9.903], [3.843, 3.788, 10.236], [1.246, 6.065, 12.391], [9.349, 5.873, 6.184], [6.178, 9.68, 9.936], [0.325, 0.449, 13.65], [0.417, 7.695, 10.34], [8.902, 1.745, 8.252], [5.27, 1.73, 10.659], [9.834, 4.478, 6.898], [4.213, 6.278, 10.508], [5.378, 4.449, 13.199], [0.204, 2.617, 10.076], [1.863, 9.152, 7.053], [10.144, 7.732, 7.834], [6.03, 9.548, 5.342], [9.42, 3.087, 6.092], [0.948, 4.583, 7.046], [9.185, 1.55, 6.652], [3.348, 5.159, 8.23], [5.803, 6.594, 10.202], [7.209, 9.273, 7.678], [2.166, 7.961, 5.938], [5.817, 4.98, 14.616], [10.112, 8.641, 9.204], [6.789, 4.686, 12.258], [1.078, 0.036, 7.414], [4.611, 9.432, 7.521], [5.838, 8.989, 8.476], [5.655, 7.423, 8.864], [4.011, 4.118, 17.324], [5.885, 6.036, 19.058], [1.652, 4.334, 24.735], [8.533, 2.385, 19.087], [0.547, 0.826, 21.189], [4.091, 0.825, 24.785], [9.721, 0.83, 19.644], [0.651, 2.441, 19.086], [1.687, 2.588, 22.778], [5.605, 2.592, 19.164], [1.651, 0.834, 24.731], [6.904, 7.829, 24.736], [0.538, 4.271, 21.118], [5.528, 4.328, 23.262], [0.28, 4.331, 23.26], [8.197, 6.077, 24.36], [3.012, 4.154, 20.409], [7.051, 2.574, 20.606], [5.802, 7.894, 21.055], [1.876, 6.108, 20.581], [3.038, 7.788, 20.919], [4.094, 4.327, 24.786], [5.528, 0.826, 23.263], [9.341, 0.83, 24.787], [5.815, 0.816, 21.091], [1.689, 9.579, 22.777], [3.748, 1.136, 17.412], [9.344, 4.329, 24.785], [4.953, 7.968, 17.292], [0.553, 7.9, 21.074], [9.66, 2.582, 22.97], [5.815, 4.311, 21.149], [0.329, 6.075, 19.237], [8.195, 9.577, 24.361], [9.665, 9.582, 22.972], [4.412, 2.577, 22.972], [7.142, 9.617, 20.63], [8.247, 7.632, 20.29], [6.938, 6.08, 22.776], [9.663, 6.08, 22.966], [3.243, 6.226, 18.994], [4.54, 4.479, 19.091], [5.924, 9.723, 19.035], [9.877, 4.142, 19.089], [8.194, 2.579, 24.362], [4.413, 9.576, 22.969], [6.94, 9.574, 22.779], [6.903, 4.331, 24.732], [1.653, 7.828, 24.729], [4.492, 0.725, 19.129], [1.689, 6.076, 22.773], [9.928, 7.987, 19.2], [3.041, 1.0, 20.546], [4.414, 6.077, 22.969], [0.277, 0.833, 23.262], [8.585, 9.766, 19.062], [0.628, 9.698, 19.125], [8.234, 4.547, 20.261], [2.008, 9.528, 20.65], [1.813, 2.595, 20.748], [9.345, 7.827, 24.782], [8.31, 0.828, 21.061], [0.28, 7.828, 23.257], [5.532, 7.826, 23.262], [2.944, 6.076, 24.358], [2.943, 2.578, 24.361], [4.093, 7.826, 24.786], [7.02, 6.063, 20.698], [2.945, 9.576, 24.36], [6.937, 2.577, 22.779], [6.9, 0.828, 24.732], [4.53, 7.832, 19.202], [3.172, 8.514, 14.753], [3.919, 6.23, 15.735], [1.123, 1.081, 14.906], [2.664, 8.857, 12.386], [9.846, 4.235, 17.211], [7.161, 10.162, 14.788], [9.731, 7.88, 17.27], [4.564, 10.452, 15.27], [4.935, 2.886, 13.072], [7.118, 3.007, 16.34], [3.318, 9.464, 19.077], [7.346, 8.751, 16.905], [1.344, 9.294, 16.279], [1.789, 2.976, 16.489], [9.631, 6.041, 14.807]]}, "structure_after_r2SCAN": {"cell_angstrom": [10.5, 10.5, 30.0], "elements": "O O O Si O Si Si Si O O O O O O Si O Si Si O O O O O O Si O Si O O Si Si Si O Si O O O Si Si O O O O O O O O Si O O O Si O Si O O O O O O Si O Si O Si O Si O Si O Si O O O O O O O Hf O O O O O O Hf Hf Hf O Hf O Hf O O Hf O O O O O O O O O O Hf O O Hf O O O O Hf O Hf Hf O O O O Hf O Hf O O Hf O O O Hf Hf O O Hf Hf Hf Hf O Hf Hf O O Hf O Ba O Ba O O O Ba O Cs O Ba Ba Ba Cs", "tags": "101000111111111001111000110001010101111100111011101011100000001001110000112112112122122211111222121211211222112211112222212112211111212222212221111111111111111", "positions_angstrom": [[6.582, 7.54, 11.276], [4.009, 0.845, 5.809], [1.748, 3.487, 12.058], [4.506, 9.771, 5.924], [3.148, 3.468, 6.276], [2.521, 4.906, 6.873], [3.202, 5.19, 9.812], [9.281, 2.934, 9.313], [3.794, 5.173, 12.824], [9.349, 5.53, 11.109], [1.815, 4.661, 14.514], [9.178, 0.968, 13.576], [1.589, 5.418, 10.019], [7.82, 9.619, 12.182], [5.243, 1.502, 12.317], [4.399, 2.02, 8.169], [7.486, 9.611, 6.115], [4.031, 2.244, 9.776], [4.306, 0.304, 12.766], [2.598, 1.61, 10.264], [6.779, 1.37, 12.82], [7.993, 0.663, 5.974], [10.472, 0.589, 6.358], [8.596, 8.468, 5.701], [7.326, 8.952, 10.836], [6.866, 5.41, 9.836], [9.773, 7.464, 6.257], [3.448, 8.718, 5.212], [9.188, 4.302, 8.386], [1.341, 2.203, 11.14], [3.411, 1.947, 6.871], [7.811, 4.73, 10.976], [0.634, 7.739, 5.367], [2.181, 4.774, 12.986], [2.069, 1.305, 7.53], [0.856, 1.0, 12.094], [0.343, 9.365, 13.556], [7.755, 0.217, 13.397], [0.411, 6.135, 10.935], [8.21, 3.232, 10.494], [2.666, 6.396, 6.164], [0.243, 10.16, 8.754], [8.644, 8.784, 9.876], [3.851, 3.789, 10.223], [1.204, 6.055, 12.376], [9.349, 5.873, 6.184], [6.158, 9.684, 9.927], [0.236, 0.462, 13.557], [0.396, 7.69, 10.328], [8.902, 1.745, 8.252], [5.23, 1.7, 10.684], [9.834, 4.478, 6.898], [4.225, 6.276, 10.5], [5.325, 4.466, 13.171], [0.206, 2.65, 10.033], [1.863, 9.152, 7.053], [10.144, 7.732, 7.834], [6.03, 9.548, 5.342], [9.42, 3.087, 6.092], [0.948, 4.583, 7.046], [9.185, 1.55, 6.652], [3.348, 5.159, 8.23], [5.812, 6.585, 10.195], [7.209, 9.273, 7.678], [2.166, 7.961, 5.938], [5.787, 5.009, 14.575], [10.102, 8.643, 9.2], [6.733, 4.682, 12.21], [1.078, 0.036, 7.414], [4.611, 9.432, 7.521], [5.838, 8.989, 8.476], [5.655, 7.423, 8.864], [4.013, 4.095, 17.242], [5.919, 6.094, 18.894], [1.7, 4.377, 24.585], [8.562, 2.414, 18.948], [0.589, 0.86, 21.032], [4.139, 0.868, 24.635], [9.752, 0.86, 19.492], [0.682, 2.476, 18.934], [1.735, 2.63, 22.628], [5.646, 2.636, 19.045], [1.699, 0.876, 24.581], [6.952, 7.871, 24.586], [0.564, 4.305, 20.97], [5.577, 4.371, 23.112], [0.329, 4.373, 23.11], [8.245, 6.12, 24.21], [3.043, 4.198, 20.286], [7.098, 2.618, 20.458], [5.831, 7.932, 20.91], [1.91, 6.135, 20.436], [3.062, 7.833, 20.76], [4.142, 4.37, 24.636], [5.576, 0.869, 23.113], [9.39, 0.872, 24.637], [5.859, 0.844, 20.934], [1.737, 9.621, 22.627], [3.918, 1.147, 17.232], [9.393, 4.372, 24.635], [4.886, 8.02, 17.132], [0.586, 7.948, 20.928], [9.708, 2.624, 22.82], [5.847, 4.362, 20.998], [0.371, 6.102, 19.104], [8.243, 9.619, 24.211], [9.713, 9.625, 22.822], [4.46, 2.619, 22.822], [7.181, 9.652, 20.479], [8.273, 7.664, 20.143], [6.987, 6.122, 22.626], [9.711, 6.122, 22.816], [3.275, 6.257, 18.85], [4.577, 4.517, 18.978], [5.97, 9.735, 18.88], [9.9, 4.169, 18.936], [8.242, 2.621, 24.212], [4.462, 9.618, 22.819], [6.988, 9.616, 22.628], [6.952, 4.374, 24.582], [1.701, 7.87, 24.579], [4.556, 0.757, 18.994], [1.738, 6.118, 22.623], [9.964, 8.012, 19.084], [3.078, 1.071, 20.372], [4.462, 6.119, 22.819], [0.326, 0.875, 23.112], [8.625, 9.787, 18.913], [0.664, 9.724, 18.956], [8.252, 4.593, 20.093], [2.036, 9.589, 20.496], [1.84, 2.64, 20.603], [9.393, 7.87, 24.632], [8.356, 0.857, 20.914], [0.329, 7.871, 23.107], [5.58, 7.869, 23.112], [2.993, 6.119, 24.208], [2.992, 2.621, 24.211], [4.142, 7.869, 24.636], [7.043, 6.102, 20.549], [2.993, 9.618, 24.21], [6.985, 2.62, 22.629], [6.949, 0.87, 24.582], [4.538, 7.874, 19.075], [3.013, 8.403, 14.604], [3.817, 6.196, 15.706], [1.034, 1.038, 14.831], [2.536, 8.875, 12.288], [9.853, 4.243, 17.068], [7.218, 10.081, 14.763], [9.736, 7.818, 17.161], [4.578, 10.185, 15.262], [4.847, 2.917, 13.045], [7.024, 2.891, 16.211], [3.363, 9.525, 18.955], [7.355, 8.602, 16.82], [1.206, 9.214, 16.09], [1.848, 2.871, 16.396], [9.502, 5.862, 14.712]]}, "run_times": ["melt and quench of 2 cells with the learned potential PET-MAD, 64 runs (159 atoms): 1,975 to 6,452 s each on 4 vCPUs (AMD EPYC, Intel Xeon).", "r²SCAN relaxation, 127 runs (159 atoms): 155 to 1,009 s each on 16 vCPUs (AMD EPYC, Intel Xeon).", "HSE06 single point, 4 runs (159 atoms): 439 to 896 s each on 16 vCPUs (AMD EPYC, Intel Xeon).", "r²SCAN relaxation (159 atoms): 468 s on 16 vCPUs (AMD EPYC)."]}